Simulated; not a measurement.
{"formula": "Ba2YGeTe5", "space_group": "Cmc2_1", "property": "orbital make-up of the electronic states", "method": {"name": "r²SCAN+rVV10, with Löwdin's projections of the states", "program": "our DFT code", "known_error": "In our tests on 61 crystals, our DFT code and VASP agreed within 0.05 eV on a centre and 1 point on a share nine times in ten, but another choice of orbitals often changes a share by 10 to 60% of itself, and typically moves a centre by 0.1 eV, or by 0.3 for an early metal's d and 0.7 for a metal's p."}, "notes": ["Our DFT code projects the states on free atoms' orbitals, made orthogonal by Löwdin's method, and our own script averages over energy, so counts and shares are approximate.", "A shell's centre is the mean energy of the middle 80% of its filled states, over all its element's atoms, and its marks are the means around their 10% and 90% points. Its count includes its share of the bonds, so a formally empty shell has one too.", "Energies are from the Fermi level, and states are counted down to −17 eV. A shell may have gaps between its marks, so its centre is a mean and needn't be a level. Weight in a distant band can pull a mark far out, and the centre too.", "Densities of states are of both spins, and are converged to about 5%, except beside narrow peaks and in dips. Those at the Fermi level are averaged over about 0.1 eV, so beside a steep edge they take in its tail.", "The rest of the states lies in shells that aren't named, such as most elements' outer s, or in no orbital, as between the atoms. Most metals' empty p shells aren't projected on, so their neighbours' counts and shares take in part of that weight.", "The empty d shell of Ba is projected on for the shares, and not for the counts.", "The d shells of Ba and Y are wide enough to take in part of the neighbours' states, so their weight in the filled states and at the Fermi level can be too high.", "These states are calculated without spin–orbit coupling, which would split Ba 5p and Te 5p."], "structure": {"cell": {"a": 4.753, "b": 19.79, "c": 13.672}, "sites": [["Ba", "4a", 0, 0.1208, 0], ["Ba", "4a", 0, 0.1231, 0.3625], ["Y", "4a", 0, 0.2045, 0.6635], ["Ge", "4a", 0, 0.4419, 0.2522], ["Te", "4a", 0, 0.0429, 0.6612], ["Te", "4a", 0, 0.2991, 0.02], ["Te", "4a", 0, 0.3127, 0.3181], ["Te", "4a", 0, 0.3545, 0.6805], ["Te", "4a", 0, 0.5009, 0.4236]], "relaxed_in": "r²SCAN+rVV10", "starting_structure": "a calculated one from the Alexandria database"}, "values": {"filled_shells": {"Ba 5p": {"electrons_per_atom": 6.0, "centre_eV": -13.78, "lower_mark_eV": -13.9, "upper_mark_eV": -13.3}, "Y 4d": {"electrons_per_atom": 1.8, "centre_eV": null, "lower_mark_eV": null, "upper_mark_eV": -1.7}, "Ge 4s": {"electrons_per_atom": 1.6, "centre_eV": -8.8, "lower_mark_eV": -12.7, "upper_mark_eV": -2.3}, "Ge 4p": {"electrons_per_atom": 2.4, "centre_eV": null, "lower_mark_eV": null, "upper_mark_eV": -1.9}, "Te 5s": {"electrons_per_atom": 1.8, "centre_eV": -11.1, "lower_mark_eV": -12.5, "upper_mark_eV": -8.8}, "Te 5p": {"electrons_per_atom": 4.8, "centre_eV": -2.56, "lower_mark_eV": -4.5, "upper_mark_eV": -1.4}}, "states_at_the_fermi_level_per_eV_per_atom": 0.065, "mean_states_per_eV_per_atom_in_ranges_from_the_fermi_level": {"−1.5 to 0 eV": 0.28, "−0.3 to 0 eV": 0.063, "0 to 0.3 eV": 0.089, "0 to 1.5 eV": 0.13}, "shares_at_the_fermi_level_percent": {"Te 5p": 52, "Ge 4s": 23, "Ge 4p": 8, "Y 4d": 7, "Ba 5d": 5, "Te 5s": 2, "the rest": 4}, "states_at_the_fermi_level_per_eV_per_atom_of_its_element": {"Ba 5d": 0.014, "Y 4d": 0.04, "Ge 4s": 0.13, "Ge 4p": 0.045, "Te 5s": 0.003, "Te 5p": 0.061}}, "ground_state": {"method": "r²SCAN+rVV10", "program": "our DFT code", "energy_above_hull_meV_per_atom": 28, "magnetic_order": "none"}, "notes_on_the_results": {"notes": ["Part of Y 4d lies far down, among the s bands, which pull its lower mark down to −9.7 eV, and can pull its centre too, which comes out at −3.22 eV, so neither is given as a value.", "Part of Ge 4p lies far down, among the s bands, which pull its lower mark down to −11.5 eV, and can pull its centre too, which comes out at −4.92 eV, so neither is given as a value.", "Within 1.5 eV of the Fermi level the density of states, per eV and atom and averaged over about 0.1 eV, is highest (1.00) at the lower end of that range. Within 1.5 eV of the Fermi level it is lowest (0.062) at −0.40 eV."]}, "run_times": {"this_property": ["Our DFT code, r²SCAN+rVV10 single point with density of states, 2 runs (18 atoms, 192 k-points, 980-point k-mesh for the density of states): 3.8 to 9.7 min each on 16 vCPUs.", "Of these, the runs added for the analysis of the shells (methods run: r²SCAN+rVV10) used 60 vCPU-minutes.", "Of these, the runs added for the analysis of the Fermi level (methods run: r²SCAN+rVV10) used 2.6 vCPU-hours.", "A calculation may also rest on runs that weren't added for it."]}}